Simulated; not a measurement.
{"formula": "SrFe2OS2", "space_group": "Pmmn", "property": "effective masses", "method": {"name": "r²SCAN without spin–orbit coupling or phonons, as the bare bands' conductivity masses, averaged over each edge's carriers at 300 K", "program": "The DFT code and BoltzTraP2 26.3.1", "known_error": "We have no test on magnets or on bands as narrow as its electrons' and holes', whose masses depend strongly on the functional, and whose real carriers often hop as small polarons."}, "notes": ["A carrier's mass is the harmonic mean over directions.", "The distance to the next band is the least at one k-point, among the states within 0.1 eV of the edge.", "The masses are averaged over magnetic domains.", "The moments are held in their order, which a real crystal may have lost at 300 K. Another order, even of nearly the same energy, can halve or double a heavy mass.", "The remaining notes are on the crystal's structure and ground state.", "r²SCAN can choose the wrong magnetic order, or give one to a crystal that really has none."], "caution": "Some of these results are doubtful; see the notes after them.", "structure": {"origin_choice": 2, "cell": {"a": 3.857, "b": 9.212, "c": 6.323}, "sites": [["Sr", "2a", 0.25, 0.25, 0.0017], ["Fe", "4e", 0.25, 0.5704, 0.3847], ["O", "2b", 0.25, 0.75, 0.2462], ["S", "4e", 0.25, 0.5481, 0.7469]], "relaxed_in": "r²SCAN", "starting_structure": "a calculated one from the Materials Project"}, "values": {"electron_mass_mₑ": 6.2, "electron_masses_by_direction_mₑ": {"along c": 4.7, "along a": 4.8, "along b": 16}, "electron_density_of_states_mass_mₑ": 7.4, "effective_density_of_conduction_states_at_300_K_per_cm3": 5.1e+20, "distance_to_the_next_conduction_band_of_its_spin_eV": 0.0, "hole_mass_mₑ": 7.0, "hole_masses_by_direction_mₑ": {"along a": 4.5, "along c": 6.4, "along b": 20}, "hole_density_of_states_mass_mₑ": 11, "effective_density_of_valence_states_at_300_K_per_cm3": 8.7e+20, "distance_to_the_next_valence_band_of_its_spin_eV": 0.0}, "ground_state": {"method": "r²SCAN", "program": "dft", "energy_above_hull_meV_per_atom": 0, "magnetic_order": "antiferromagnetic"}, "notes_on_the_results": {"notes": ["Two bands of one spin meet at the conduction bottom.", "Two bands of one spin meet at the valence top.", "The gap of these bands, 0.49 eV, is well under HSE06's, 2.50, but HSE06 can overstate the gaps of such compounds, so either may be the nearer.", "The real crystal may be a metal, without these band edges.", "The magnetic cell is twice as large as the crystal's primitive cell. That folds the bands, so the next band can be the same one, brought from another wavevector.", "The remaining notes are on the crystal's structure and ground state.", "In its magnetic order, a distortion strains the crystal by up to 1.0% and shifts atoms by up to 0.05 Å, which is averaged out in the structure that is given.", "Without a U, the gap in r²SCAN of a compound with moments on an open d shell can be several times too narrow."]}, "run_times": {"this_property": ["r²SCAN single point with band energies, 6 runs (24 atoms, 96 k-points, spin-polarised): from 17 s (bands at 1 k-point) to 1.9 min (bands at 267 k-points) on 16 vCPUs (AMD EPYC), summing to 7.4 min.", "BoltzTraP2, band interpolation and Boltzmann transport (24 atoms, 12 bands, 551 irreducible k-points): 9 s on 4 vCPUs (AMD EPYC).", "Together these used 2.0 vCPU-hours."]}}